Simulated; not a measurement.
{"formula": "Ag3Sn3Se8", "space_group": "R-3m", "property": "relaxed structure and formation energy", "method": {"name": "r²SCAN+rVV10", "program": "dft", "known_error": "On compounds with a large volume per atom in our tests, it missed measured formation enthalpies by 0.06 eV per atom and volumes by 1.7% on average. Its competing phases and elements may have used any of our builds. Put on one zero, their energies agreed within 0.13 meV per atom in nine of ten, but about one magnetic run in fifty ended in another state."}, "notes": ["A learned potential took the relaxation's first steps, and DFT finished it. No distortion of lower symmetry was looked for, except any that an order of spins or orbitals brings, so the crystal may be unstable against one.", "The values with spin–orbit coupling rest on a further run, with no atom moved and the spins started along c. All the others leave it out.", "The hull is built from a list of measured and predicted phases of these elements, in the same method. Most of those were relaxed by a learned potential and then loosely by DFT, which in a few left the potential's cell as it was.", "In our tests the cohesive energies of 22 transition metals missed by 0.4 eV per atom on average, and a compound carries its elements' errors in proportion.", "The states at the Fermi level are averaged over about 0.1 eV.", "A label such as Ag1 counts that element's sites, in the structure's order.", "The formation energy is relative to fcc Ag, grey Sn and trigonal Se.", "Our list of phases has no other structure of this formula, so none was compared."], "caution": "Some of these results are doubtful; see the notes after them.", "values": {"formation_energy_eV_per_atom": -0.296, "energy_above_hull_meV_per_atom": 32, "cohesive_energy_eV_per_atom": 3.26, "band_gap_eV": 0.0, "states_at_fermi_level_per_eV_per_atom": 0.46, "unenhanced_sommerfeld_coefficient_mJ_per_K2_per_mol_of_atoms": 1.07, "density_g_per_cm3": 6.13, "volume_Å3_per_atom": 25.36, "magnetic_order": "ferromagnetic", "kind_of_order_is_decided_in_this_method": false, "net_moment_μB_per_formula_unit": 0.7, "formation_energy_with_spin_orbit_eV_per_atom": -0.293, "band_gap_with_spin_orbit_eV": 0.0, "states_at_fermi_level_with_spin_orbit_per_eV_per_atom": 0.48, "dimensions_of_bonding": 3, "is_polar": false, "nearest_neighbours_Å": {"Ag–Se": 2.55, "Sn–Se": 2.7}, "neighbours": {"Ag1": "6 Se at 2.71 Å [AgSe₆ octahedron, angles 85 to 95°]", "Ag2": "4 Se (3 at 2.55 and 1 at 2.73 Å) [AgSe₄ tetrahedron, angles 104 to 114°]", "Sn": "6 Se (4 at 2.70 and 2 at 2.78 Å) [SnSe₆ octahedron, angles 86 to 94°]", "Se1": "1 Ag at 2.73 Å and 3 Sn at 2.78 Å", "Se2": "2 Ag at 2.55 and 2.71 Å and 2 Sn at 2.70 Å"}, "shortest_distances_of_other_pairs_Å": {"Ag–Sn": 3.97, "Sn–Sn": 3.98}, "lowest_mixture_of_other_formulas": [{"formula": "SnSe2", "space_group": "P-3m1", "share_of_atoms": 0.571, "formation_energy_eV_per_atom": -0.443, "structure_is_from": "the Materials Project"}, {"formula": "Ag8SnSe6", "space_group": "Pmn2_1", "share_of_atoms": 0.357, "formation_energy_eV_per_atom": -0.191, "structure_is_from": "the Materials Project"}, {"formula": "AgSe2", "space_group": "Pa-3", "share_of_atoms": 0.071, "formation_energy_eV_per_atom": -0.088, "structure_is_by_analogy": true}], "energy_above_that_mixture_meV_per_atom": 32}, "structure": {"cell": {"a": 7.96, "c": 19.412}, "sites": [["Ag", "3a", 0, 0, 0], ["Ag", "6c", 0, 0, 0.3878], ["Sn", "9d", 0.5, 0, 0.5], ["Se", "6c", 0, 0, 0.2473], ["Se", "18h", 0.1539, 0.8461, 0.0871]], "relaxed_in": "r²SCAN+rVV10", "before_relaxation": {"source": "a calculated one from the Alexandria database", "space_group": "R-3m", "cell": {"a": 8.066, "c": 19.806}, "sites": [["Ag", "3a", 0, 0, 0], ["Ag", "6c", 0, 0, 0.3871], ["Sn", "9d", 0.5, 0, 0.5], ["Se", "6c", 0, 0, 0.2467], ["Se", "18h", 0.1534, 0.8466, 0.087]]}}, "notes_on_the_results": {"notes": ["Through its 6 Se, Ag1 shares edges with 6 Sn, and corners with 6 Ag (Ag–Se–Ag 127°). Through its 4 Se, Ag2 shares corners with 3 Ag (Ag–Se–Ag 127°) and 9 Sn. Through its 6 Se, Sn shares edges with 2 Ag and 4 Sn, and corners with 6 Ag.", "The relaxed crystal is itself among the listed phases, one from Alexandria.", "The magnetic order is undecided, since a rougher run with opposed spins, which are slight within the atomic spheres, ended near or below parallel spins and wasn't followed up. DFT often gives a metal weak moments that the real one lacks, so this one's may not be real."]}, "run_times": {"relaxation_and_ground_state": ["The learned potential PET-MAD, first guess at the structure, which DFT may not use (14 atoms): 17 s on 4 vCPUs (Intel Xeon).", "r²SCAN+rVV10 single point, 10 runs: from 8 s (14 atoms, 98 k-points, light settings) to 2.0 min (28 atoms, 49 k-points, spin-polarised, light settings) on 4 vCPUs, summing to 5.7 min.", "r²SCAN+rVV10 single point, 5 runs (spin-polarised): from 6 s (14 atoms, 50 k-points, light settings) to 2.4 min (28 atoms, 64 k-points, light settings) on 16 vCPUs, summing to 3.5 min.", "r²SCAN+rVV10 relaxation (14 atoms, 5×5×5 k-mesh, spin-polarised, 5 steps): 4 s on one H100 GPU.", "r²SCAN+rVV10 single point with band energies (14 atoms, 7×7×7 k-mesh, bands at 91 k-points, spin-polarised): 4 s on one H100 GPU.", "r²SCAN+rVV10 single point with density of states (14 atoms, 4×4×4 k-mesh, 8×8×8 k-mesh for the density of states, spin-polarised): 63 s on 4 vCPUs (Intel Xeon 6975P-C).", "r²SCAN+rVV10+SOC single point with density of states (14 atoms, 4×4×4 k-mesh, 8×8×8 k-mesh for the density of states): 1.8 min on 16 vCPUs (Intel Xeon).", "Together these used 1.9 vCPU-hours and 9 s of an H100."]}}